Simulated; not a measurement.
{"formula": "LiTa2H6", "space_group": "C2/m", "property": "relaxed structure and formation energy", "method": {"name": "r²SCAN", "program": "dft", "known_error": "On compounds other than oxides and halides in our tests, it missed measured formation enthalpies by 0.06 eV per atom and volumes by 1.6% on average. Its competing phases and elements may have used any of our builds. Put on one zero, their energies agreed within 0.13 meV per atom in nine of ten, but about one magnetic run in fifty ended in another state."}, "notes": ["DFT took every step of the relaxation. No distortion of lower symmetry was looked for, except any that an order of spins or orbitals brings, so the crystal may be unstable against one.", "The values with spin–orbit coupling rest on a further run, with no atom moved. All the others leave it out.", "The hull is built from a list of measured and predicted phases of these elements, in the same method. Most of those were relaxed by a learned potential and then loosely by DFT, which in a few left the potential's cell as it was.", "In our tests the cohesive energies of 22 transition metals missed by 0.4 eV per atom on average, and a compound carries its elements' errors in proportion.", "The states at the Fermi level are averaged over about 0.1 eV.", "The formation energy leaves out zero-point energy, which matters with so much hydrogen.", "A label such as H1 counts that element's sites, in the structure's order.", "The formation energy is relative to bcc Li, bcc Ta and H₂ molecules."], "values": {"formation_energy_eV_per_atom": -0.24, "energy_above_hull_meV_per_atom": 0, "cohesive_energy_eV_per_atom": 3.74, "band_gap_eV": 0.0, "states_at_fermi_level_per_eV_per_atom": 0.27, "unenhanced_sommerfeld_coefficient_mJ_per_K2_per_mol_of_atoms": 0.63, "density_g_per_cm3": 9.06, "volume_Å3_per_atom": 7.64, "magnetic_order": "none", "formation_energy_with_spin_orbit_eV_per_atom": -0.24, "band_gap_with_spin_orbit_eV": 0.0, "states_at_fermi_level_with_spin_orbit_per_eV_per_atom": 0.26, "dimensions_of_bonding": 3, "is_polar": false, "nearest_neighbours_Å": {"Ta–H": 1.83, "Li–H": 1.99}, "neighbours": {"Li": "6 H (4 at 1.99 and 2 at 2.02 Å)", "Ta": "8 H at 1.83 to 2.01 Å, 9 Ta (2 at 3.09, 4 at 3.16 and 3 at 3.26 Å) and 3 Li (2 at 3.23 and 1 at 3.25 Å) [TaH₈ cube]", "H1": "4 Ta (2 at 1.94, 1 at 1.95 and 1 at 2.01 Å)", "H2": "1 Ta at 1.83 Å and 3 Li (2 at 1.99 and 1 at 2.02 Å)", "H3": "3 Ta (2 at 1.93 and 1 at 1.94 Å)"}, "shortest_distances_of_other_pairs_Å": {"Li–Li": 3.09}, "lowest_mixture_of_other_formulas": [{"formula": "LiTaH4", "space_group": "P4/mmm", "share_of_atoms": 0.667, "formation_energy_eV_per_atom": -0.277, "structure_is_from": "Alexandria"}, {"formula": "Ta3H8", "space_group": "Pm-3m", "share_of_atoms": 0.244, "formation_energy_eV_per_atom": -0.138, "structure_is_by_analogy": true}, {"formula": "TaH", "space_group": "Cccm", "share_of_atoms": 0.089, "formation_energy_eV_per_atom": -0.209, "structure_is_from": "OQMD"}], "energy_above_that_mixture_meV_per_atom": -3}, "structure": {"cell": {"a": 5.513, "b": 3.09, "c": 8.28, "beta": 102.97}, "sites": [["Li", "2a", 0, 0, 0], ["Ta", "4i", 0.2213, 0, 0.668], ["H", "4i", 0.1372, 0, 0.4191], ["H", "4i", 0.2971, 0, 0.8944], ["H", "4i", 0.4209, 0, 0.2479]], "relaxed_in": "r²SCAN", "before_relaxation": {"source": "a calculated one from the Alexandria database", "space_group": "C2/m", "cell": {"a": 5.364, "b": 3.18, "c": 8.218, "beta": 102.4}, "sites": [["Li", "2a", 0, 0, 0], ["Ta", "4i", 0.225, 0, 0.6697], ["H", "4i", 0.141, 0, 0.4187], ["H", "4i", 0.3016, 0, 0.8984], ["H", "4i", 0.4083, 0, 0.2393]]}}, "notes_on_the_results": {"notes": ["Through its 6 H, Li shares edges with 6 Li, and corners with 6 Ta. Through its 8 H, Ta shares edges with 9 Ta, and corners with 3 Li.", "Another structure of this formula, one built by analogy with a form of LiHf₂H₆, in space group Immm, lies 4 meV per atom below the crystal, which counts as a tie, and its volume is about 3% smaller.", "No lower state came from starting with parallel or opposed spins."]}, "run_times": {"relaxation_and_ground_state": ["The learned potential PET-MAD, first guess at the structure, which DFT may not use (9 atoms): 13 s on 4 vCPUs (AMD EPYC).", "r²SCAN single point, 5 runs (9 atoms): from 8 s (144 k-points, spin-polarised) to 8 s (576 k-points, light settings) on 4 vCPUs (Intel Xeon), summing to 40 s.", "r²SCAN single point, 9 runs: from 5 s (9 atoms, 576 k-points, spin-polarised, light settings) to 19 s (9 atoms, 1,280 k-points) on 16 vCPUs (Intel Xeon), summing to 79 s.", "r²SCAN relaxation, 4 runs (9 atoms): from 11 s (1,280 k-points, 8 steps) to 25 s (576 k-points, 23 steps) on 16 vCPUs (Intel Xeon), summing to 70 s.", "r²SCAN relaxation (9 atoms, 225 k-points, 9 steps): 13 s on 4 vCPUs (Intel Xeon).", "r²SCAN single point with band energies (9 atoms, 676 k-points, bands at 848 k-points): 7 s on 16 vCPUs (Intel Xeon).", "r²SCAN single point with density of states (9 atoms, 300 k-points, 2,400-point k-mesh for the density of states): 6 s on 16 vCPUs (Intel Xeon).", "r²SCAN+SOC single point with density of states (9 atoms, 300 k-points, 2,400-point k-mesh for the density of states): 12 s on 16 vCPUs (Intel Xeon).", "Together these used 51 vCPU-minutes."]}}